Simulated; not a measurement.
{"formula": "SrAl2O4", "space_group": "P2_1", "property": "point defect", "of": {"defect": "Si on Al's site", "site": ["Al", "2a", 0.2222, 0.3247, 0.7082]}, "method": {"name": "r²SCAN supercell at one k-point, searched from several starting structures in PBEsol, relaxed in VASP, given its energies by single points in our DFT code, corrected for its size, and set against HSE06's band edges", "program": "VASP 6.6.1 for the supercells' structures, with our DFT code for their energies, our DFT code for the band edges and the permittivity, and pydefect 0.10.1 for the correction", "known_error": "Twenty donors' levels were 0.15 eV from measured ones on average, but the seven deeper than 0.1 eV were 0.4 off and the worst 1.4; formation energies were 0.5 eV off for Schottky and Frenkel pairs, nearly all in halides, and a like calculation of neutral oxygen vacancies was 0.8 eV off. All those tests but the oxygen vacancies' had VASP's energies for the supercells, and not our DFT code's. The cells weren't relaxed again in our DFT code, which would usually change the energies only slightly."}, "notes": ["The remaining notes are on the crystal's structure and ground state.", "The gap in r²SCAN is typically 20 to 30% too narrow, by our tests."], "caution": "Some of these results are doubtful; see the notes after them.", "values": {"host_band_gap_eV": 5.95, "stable_charges": [1, -1], "further_charges_may_be_stable": true, "transition_levels": [{"charges": "+1/-1", "above_valence_band_eV": 5.87, "below_conduction_band_eV": 0.08}], "formation_energy_with_fermi_level_at_valence_band_top_eV": {"+1": -3.93, "-1": 7.81}, "formation_energy_with_fermi_level_in_mid_gap_eV": -0.95, "growth_for_these_energies": {"favours_the_defect": "most", "chemical_potentials_from_elements_at_0_K_eV": {"Si": 0.0, "Al": -0.72}, "in_equilibrium_with": ["elemental Si", "solid Sr₂Al₆O₁₁ from the Materials Project", "solid Sr₂Al₂SiO₇ from the Materials Project"]}}, "structure": {"cell": {"a": 5.164, "b": 8.808, "c": 8.445, "beta": 93.5}, "sites": [["Sr", "2a", 0.199, 0, 0.0303], ["Sr", "2a", 0.2516, 0.9929, 0.4898], ["Al", "2a", 0.2, 0.323, 0.32], ["Al", "2a", 0.2222, 0.3247, 0.7082], ["Al", "2a", 0.2713, 0.6547, 0.2], ["Al", "2a", 0.2883, 0.662, 0.8099], ["O", "2a", 0.0623, 0.1985, 0.8287], ["O", "2a", 0.0979, 0.8276, 0.7941], ["O", "2a", 0.1016, 0.5093, 0.7322], ["O", "2a", 0.1181, 0.275, 0.5131], ["O", "2a", 0.3439, 0.5027, 0.3282], ["O", "2a", 0.3541, 0.6064, 0.0082], ["O", "2a", 0.4083, 0.1769, 0.2687], ["O", "2a", 0.4369, 0.8218, 0.2639]], "relaxed_in": "r²SCAN", "starting_structure": "a measured one from the Crystallography Open Database"}, "ground_state": {"method": "r²SCAN", "program": "our DFT code", "energy_above_hull_meV_per_atom": 0, "magnetic_order": "none"}, "notes_on_the_results": {"notes": ["Charges from +1 to −1 were calculated, in a supercell of 56 atoms whose images lie 9.6 Å apart. There, at one mean-value k-point, away from Γ, VASP relaxed twelve defect structures with PBEsol, and then, with r²SCAN, the best at each charge that the defect held. A relaxation stops, often at its first step in the second functional, once it is predicted to gain under 4 meV more in the first or 8 meV in the second, and that gain is counted. One that runs out of steps may have up to 50 meV left. The size correction (after Kumagai and Oba) uses a static permittivity of 7.1 to 10.6 by axis. Of three sites it is on the one that is lowest at a charge of +1, by 0.01 and 0.04 eV in PBEsol. Its other charges were started only there, and on another site its levels may differ. Of the four sites that Al has, only three were calculated.", "Aligned by the mean electrostatic potential, HSE06's valence-band top lies 0.81 eV below r²SCAN's, and its conduction-band bottom 0.21 eV above r²SCAN's, whose gap is 4.92 eV with the supercell's settings. Unless it is said below, a deep level stays put while those edges move, so its depth changes by that edge's shift.", "The formation energies and levels are from single points in our DFT code with r²SCAN, at the same k-point, on the structures that VASP relaxed: the perfect cell's and the defect's at charges of +1 and −1. The elements' energies are our DFT code's too, as the chemical potentials are. The structures, the spins and the orbitals that decide which states count are VASP's. So are r²SCAN's own gap and band edges above.", "The level (+1/−1) takes more than one electron at once, but there the charge 0 lies 0.01 eV higher by a hydrogen-like estimate, so near that a negative U isn't shown.", "At a charge of +1, it has 4 O at 1.64 Å, where Al had 4 O at 1.76 Å. At a charge of −1, it has 3 O at 1.69 to 1.74 Å, where Al had 4 O at 1.76 Å (of which 1 O is now 3.42 Å away), and lies 1.2 Å off the site.", "At a charge of −1 at least one starting structure didn't settle, or rearranged the whole cell, and is left out.", "O₂ is taken as no richer than at 1000 K and 1 bar, and all else is at 0 K. With the Fermi level less than 3.93 eV above the valence-band top its energy is below zero, so it would form until it had pushed the Fermi level back.", "The level (+1/−1) lies so near the conduction-band bottom that the charge −1 may not be stable. Only the nearest neighbours are listed, so longer bonds may be left out. HSE06 often makes so wide a gap too narrow, by a few tenths of an eV or, in the widest, by over 2 eV, so levels may lie further from one edge or both than is given, and one just inside the true gap may be missed. The edges' error also passes into the formation energies of charged states, and of those with a shallow or localised carrier."]}, "run_times": {"this_property": ["Our DFT code, r²SCAN single point, 4 runs: from 19 s (28 atoms, 24 k-points) to 29 s (56 atoms, 1 k-point, charged cell) on 4 vCPUs, summing to 1.7 min.", "Our DFT code, HSE06 single point with band energies (28 atoms, 16 k-points, bands at 1 k-point): 72 s on 16 vCPUs (AMD EPYC).", "Our DFT code, r²SCAN single point with band energies (28 atoms, 54 k-points, bands at 4 k-points): 8 s on 16 vCPUs (AMD EPYC).", "Our DFT code, r²SCAN DFPT Γ-point phonons, permittivity and Born charges with their ground state (28 atoms, 24 k-points, further k-points of its own for the field's response): 69 s on 16 vCPUs (AMD EPYC).", "pydefect, finite-size charge corrections, 11 runs: 2 to 3 s each on 4 vCPUs (AMD EPYC), summing to 27 s.", "Its runs, timed or not, include those on the perfect crystal, and any on an element, but not those behind its hull of competing phases."]}}